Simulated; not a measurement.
{"formula": "Nb5Pd4P4", "space_group": "I4/m", "property": "optical response and colour of a metal", "method": {"name": "r²SCAN", "program": "dft", "known_error": "In our tests on 21 metals, its reflectance near 633 nm missed the measured one by 4 percentage points in the median, but by 19 to 28 in copper, TiN and AuAl₂, and in an earlier test by 38 in VN."}, "notes": ["The spectrum is that of independent particles, without local fields or spin–orbit coupling. The free electrons' damping isn't calculated, but taken as 0.1 eV. The transitions between bands are smeared by 0.1 eV, and their lifetimes, which would smooth peaks and dips, are left out.", "A reflectance is a flat surface's at normal incidence, and the colour is that of its mirror reflection in daylight. They and ε are means over polarisations. The film is free-standing and has that mean ε, and the sunlight is AM1.5G. The sphere is far smaller than the wavelength, and a value for a range is a mean over photon energy.", "The lowest plasmon is taken as the first energy at which ε₁ rises through zero with an ε₂ under 2, or under 5 if that zero is sharp. The strongest peak of energy loss can lie far higher. Over 8 eV ε₁ often grazes zero, so the plasmon can be many eV wide, and another zero could have counted. Its energy hasn't been tested against measurement."], "values": {"unscreened_plasma_energy_of_free_electrons_eV": 2.61, "least_unscreened_plasma_energy_over_polarisations_eV": 2.56, "polarisation_of_plasmon_and_onset": "none, as they are those of the mean ε", "lowest_plasmon_eV": 21.36, "interband_onset_eV": null, "reflectance_percent": {"450 nm": 50, "550 nm": 50, "633 nm": 52, "650 nm": 53}, "permittivity_at_633_nm": {"ε1": 3.2, "ε2": 21}, "interband_ε2": {"0.5 eV": 52, "0.75 eV": 50, "1 eV": 38, "1.25 eV": 36, "1.5 eV": 31, "2 eV": 20, "3 eV": 16, "5 eV": 10}, "colour_CIELAB": {"L*": 76, "a*": 0, "b*": 1, "C*": 1}, "sunlight_absorbed_by_an_opaque_piece_percent": 44, "daylight_through_a_10_nm_film_percent": 22, "width_of_hyperbolic_range_eV": 0.0, "absorption_of_a_small_sphere_in_water_um2_per_um3": {"400 to 700 nm": 12, "700 to 1350 nm": 4.3}, "mean_interband_ε2_from_800_to_2500_nm": 41}, "structure": {"cell": {"a": 10.383, "c": 3.623}, "sites": [["Nb", "2a", 0, 0, 0], ["Nb", "8h", 0.3125, 0.3778, 0], ["Pd", "8h", 0.1155, 0.5955, 0], ["P", "8h", 0.0594, 0.2437, 0]], "relaxed_in": "r²SCAN", "starting_structure": "a measured one from the Crystallography Open Database"}, "ground_state": {"method": "r²SCAN", "program": "dft", "energy_above_hull_meV_per_atom": 18, "magnetic_order": "none"}, "notes_on_the_results": {"notes": ["The free electrons' plasma energy is 2.61 eV (2.6 across c and 2.7 along c). The mean ε₁ first rises through zero at 0.44 eV, but with an ε₂ of 64 that is too damped to count as a plasmon. The lowest zero that is sharp, or has little loss, is the plasmon at 21.36 eV.", "The mean ε₂ of the transitions between bands is already over 1 at 0.3 eV, the lowest energy that is looked at, so no onset is given. A clear window, in which it stays under 1 just above the plasmon, is looked for only where the plasmon lies under 5 eV.", "The absorption of a small sphere of it in water has no strong, clear peak between 0.5 and 5 eV, but rises to 49 μm² per μm³ by 5 eV. The sphere's plasmon needs ε₁ near −3.5 and a small ε₂.", "From 4.31 eV to 4.91 eV, ε₁ is negative for one polarisation and positive for another, and that is the widest of several such stretches. But to count as hyperbolic it has to be larger in size than ε₂ in both, and no such range is 0.05 eV wide. Within that stretch it comes nearest at 4.76 eV, where ε is −1.4 + 12i across c and 1.4 + 12i along c."]}, "run_times": {"this_property": ["r²SCAN single point with independent-particle optics (13 atoms, 324 k-points, 105 empty bands): 26 min on 4 vCPUs (AMD EPYC)."]}}